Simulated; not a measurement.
{"formula": "TlLuTe2", "space_group": "R-3m", "property": "point defect", "of": {"defect": "Pm on Lu's site"}, "method": {"name": "HSE06 supercell at one k-point, with the atoms held where r²SCAN+rVV10 left them after a search in PBEsol, and corrected for its size, with the 4f electrons of Pm held in the core, as many as Pm³⁺ has", "program": "VASP 6.6.1, with our DFT code for the band gap and the permittivities, and pydefect 0.10.1 for the correction", "known_error": "This sort of defect wasn't checked systematically, but donors' levels deeper than 0.1 eV were 0.3 eV from measured ones on average, and anion vacancies' 0.5 eV; any level at which the 4f shell of Pm gains or loses an electron is missing, and so is any charge that needs one."}, "notes": ["Charges from +2 to −2 were calculated, in a supercell of 48 atoms whose images lie 12.1 Å apart. There, at one mean-value k-point, away from Γ, VASP relaxed 14 defect structures with PBEsol, and then, with r²SCAN+rVV10, the best at each charge that the defect held. A relaxation stops, often at its first step in the second functional, once it is predicted to gain under 4 meV more in the first or 8 meV in the second, and that gain is counted. One that runs out of steps may have up to 50 meV left. The size correction (after Kumagai and Oba) uses a static permittivity of 19 to 23 by axis.", "The 4f electrons of Pm are held in the core, so any band edge, level or trapping that they would bring is left out.", "An electron that might trap itself beside it wasn't sought. Only the nearest neighbours are listed, so longer bonds may be left out.", "The remaining notes are on the crystal's structure and ground state.", "Without spin–orbit coupling, a narrow gap in r²SCAN+rVV10 of a compound of Sb, Te, Hg or Tl can be too wide as well as too narrow.", "With spin–orbit coupling a gap in r²SCAN+rVV10 is usually too narrow, so it needn't be nearer the real one than the gap without."], "values": {"host_band_gap_eV": 0.96, "stable_charges": [0], "transition_levels": []}, "structure": {"cell": {"a": 4.336, "c": 24.289}, "sites": [["Tl", "3a", 0, 0, 0], ["Lu", "3b", 0, 0, 0.5], ["Te", "6c", 0, 0, 0.2369]], "relaxed_in": "r²SCAN+rVV10", "starting_structure": "a calculated one from the Materials Project"}, "ground_state": {"method": "r²SCAN+rVV10", "program": "our DFT code", "energy_above_hull_meV_per_atom": 0, "magnetic_order": "none"}, "notes_on_the_results": {"notes": ["VASP then ran HSE06 on one of the defect's structures and on the perfect cell, with the atoms held. Those are the states that were stable in r²SCAN or might become so, and the hybrid hasn't tested any other charge. The valence-band top is the perfect cell's highest level, moved by r²SCAN's step from its k-point to the true top, and the gap of 1.0 eV is HSE06's by our DFT code. These values leave out spin–orbit coupling, which narrows the ground state's gap by 0.14 eV.", "The defect is neutral at every Fermi level, with no level found in the gap. No positive state was found to be stable in the gap. No negative state was found to be stable in the gap.", "Counting from the valence-band top, the study from r²SCAN+rVV10's energies, in the same gap, has no level in the gap.", "At a charge of 0, it has 6 Te at 3.12 Å, where Lu had 6 Te at 3.03 Å."]}, "run_times": {"this_property": ["Our DFT code, r²SCAN single point, 2 runs (4 atoms): 6 s (81 k-points) and 7 s (338 k-points) on 4 vCPUs.", "Our DFT code, r²SCAN single point with band energies, 2 runs (4 atoms, 196 k-points): 7 s (bands at 14 k-points) and 10 s (bands at 99 k-points) on 4 vCPUs.", "Our DFT code, HSE06 single point with band energies (4 atoms, 108 k-points, bands at 3 k-points): 43 s on 16 vCPUs (Intel Xeon).", "Our DFT code, r²SCAN single point with band energies (4 atoms, 196 k-points, bands at 4 k-points): 11 s on 4 vCPUs (Intel Xeon).", "Our DFT code, r²SCAN DFPT Γ-point phonons, permittivity and Born charges with their ground state (4 atoms, 108 k-points, 256-point k-mesh for the density and further k-points of its own for the field's response): 3.2 min on 4 vCPUs (Intel Xeon).", "pydefect, finite-size charge corrections, 11 runs: 2 to 3 s each on 4 vCPUs (AMD EPYC), summing to 23 s.", "Its runs, timed or not, include those on the perfect crystal, and the semilocal search for the defect's structures."]}}